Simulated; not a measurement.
{"formula": "Y2RuAl3", "space_group": "P6_3/mmc", "property": "plasma frequency and Fermi velocity", "method": {"name": "r²SCAN", "program": "The DFT code and BoltzTraP2 26.3.1", "known_error": "In our tests on 28 metals, its plasma frequencies missed the measured ones by 13% in the median and were mostly too high, most of all in the magnets Fe and FeSn, at 1.7 and 2.6 times the measured."}, "notes": ["BoltzTraP2 interpolated the bands from 488 irreducible k-points. The sums over the Fermi surface are at 300 K, without spin–orbit coupling. The plasma frequency is Drude's, unscreened. All electrons are taken to have one mean free path λ, which isn't calculated. Correlations that make electrons heavier are left out."], "values": {"plasma_frequency_eV": 2.43, "rms_fermi_velocity_1e5_m_per_s": 2.98, "resistivity_times_mean_free_path_1e-16_ohm_m2": 26.6, "lowest_plasma_frequency_eV": 2.03, "highest_plasma_frequency_eV": 2.61, "resistivity_times_mean_free_path_along_best_axis_1e-16_ohm_m2": 23.5, "resistivity_times_mean_free_path_along_worst_axis_1e-16_ohm_m2": 36.4}, "structure": {"cell": {"a": 5.502, "c": 8.778}, "sites": [["Y", "4f", "1/3", "2/3", 0.0541], ["Ru", "2a", 0, 0, 0], ["Al", "6h", 0.8384, 0.6768, 0.25]], "relaxed_in": "r²SCAN", "starting_structure": "a calculated one from the Alexandria database"}, "ground_state": {"method": "r²SCAN", "program": "dft", "energy_above_hull_meV_per_atom": 0, "magnetic_order": "none"}, "notes_on_the_results": {"notes": ["The plasma frequency is 2.61 eV in the ab plane and 2.03 along c, with a root mean square of 2.43. On their own k-mesh, these sums have 0.49 states per eV and atom at the Fermi level.", "The resistivity times λ is 23.5 × 10⁻¹⁶ Ω m² in the ab plane and 36.4 along c, with a harmonic mean of 26.6."]}, "run_times": {"this_property": ["r²SCAN single point with band energies (12 atoms, 245 k-points, bands at 48 k-points): 15 s on 4 vCPUs (AMD EPYC).", "r²SCAN single point with band energies, 6 runs (12 atoms, 245 k-points): from 8 s (bands at 95 k-points) to 17 s (bands at 488 k-points) on 16 vCPUs (AMD EPYC), summing to 89 s.", "BoltzTraP2, band interpolation and Boltzmann transport, 4 runs (12 atoms, 6 bands): from 2 s (48 irreducible k-points) to 3 s (488 irreducible k-points) on 4 vCPUs (AMD EPYC), summing to 9 s.", "Together these used 25 vCPU-minutes."]}}